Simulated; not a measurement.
{"formula": "AlNbO4", "space_group": "C2/m", "property": "point defect", "of": {"defect": "Al vacancy"}, "method": {"name": "HSE06 supercell at one k-point, with the atoms held where r²SCAN left them after a search in PBEsol, and corrected for its size", "program": "VASP 6.6.1, with our DFT code for the band gap and the permittivities, and pydefect 0.10.1 for the correction", "known_error": "This sort of defect wasn't checked systematically, but donors' levels deeper than 0.1 eV were 0.3 eV from measured ones on average, and anion vacancies' 0.5 eV; it binds localised holes less deeply than our study in r²SCAN, by up to 2 eV in the widest gaps."}, "notes": ["Charges from +3 to −3 were calculated, in a supercell of 96 atoms whose images lie 10.0 Å apart. There, at one mean-value k-point, away from Γ, VASP relaxed 47 defect structures with PBEsol, and then, with r²SCAN, the best at each charge that the defect held. A relaxation stops, often at its first step in the second functional, once it is predicted to gain under 4 meV more in the first or 8 meV in the second, and that gain is counted. One that runs out of steps may have up to 50 meV left. The size correction (after Kumagai and Oba) uses a static permittivity of 8.0 to 14.4 by axis.", "VASP then ran HSE06 on six of the defect's structures and on the perfect cell, with the atoms held. Those are the states that were stable in r²SCAN or might become so, and the hybrid hasn't tested any other charge. The valence-band top is the perfect cell's highest level, moved by r²SCAN's step from its k-point to the true top, and the gap of 4.7 eV is HSE06's by our DFT code.", "Only the nearest neighbours are listed, so longer bonds may be left out.", "The remaining notes are on the crystal's structure and ground state.", "A crystal with this formula and space group has been made, but this one began from another, predicted structure, and needn't have the same arrangement of atoms.", "In a wide-gap oxide of Ti, V, Nb, Ta, Mo or W, the gap in r²SCAN is typically 0 to 15% below the measured edge of absorption, by our tests."], "caution": "Some of these results are doubtful; see the notes after them.", "values": {"host_band_gap_eV": 4.67, "stable_charges": [1, 0, -1, -2, -3], "transition_levels": [{"charges": "+1/0", "above_valence_band_eV": 1.24, "below_conduction_band_eV": 3.43}, {"charges": "0/-1", "above_valence_band_eV": 1.62, "below_conduction_band_eV": 3.05}, {"charges": "-1/-2", "above_valence_band_eV": 1.93, "below_conduction_band_eV": 2.74}, {"charges": "-2/-3", "above_valence_band_eV": 2.09, "below_conduction_band_eV": 2.58}]}, "structure": {"cell": {"a": 11.828, "b": 3.769, "c": 6.611, "beta": 105.91}, "sites": [["Al", "4i", 0.0994, 0, 0.1814], ["Nb", "4i", 0.1905, 0, 0.7521], ["O", "4i", 0.0624, 0, 0.8778], ["O", "4i", 0.1291, 0, 0.4748], ["O", "4i", 0.2659, 0, 0.1721], ["O", "4i", 0.3651, 0, 0.8056]], "relaxed_in": "r²SCAN", "starting_structure": "a calculated one from the Materials Project"}, "ground_state": {"method": "r²SCAN", "program": "our DFT code", "energy_above_hull_meV_per_atom": 51, "magnetic_order": "none"}, "notes_on_the_results": {"notes": ["As the Fermi level rises through the gap, the defect's charge goes from +1 to 0, then −1, then −2, then −3. (+1/0) lies 1.24 eV above the valence-band top and 3.43 eV below the conduction-band bottom. (0/−1) lies 1.62 eV above the valence-band top and 3.05 eV below the conduction-band bottom. (−1/−2) lies 1.93 eV above the valence-band top and 2.74 eV below the conduction-band bottom. (−2/−3) lies 2.09 eV above the valence-band top and 2.58 eV below the conduction-band bottom.", "Counting from the valence-band top, the study from r²SCAN's energies, in the same gap, has (+1/0) at 1.19 eV; (0/−1) at 1.56 eV; (−1/−2) unsettled at 1.66 eV; (−2/−3) at 2.31 eV. That study's energy at a charge of −2 isn't plain r²SCAN's, whose self-interaction tends to spread a carrier. The trapped hole's energy is taken from its orbital, as calculated in the same structure without that carrier.", "At a charge of −3, its 6 nearest O (at first 1.84 to 1.99 Å away) move about 0.2 Å outwards. At a charge of −2, with one unpaired electron and 81% of the atoms' spin on one O, its 6 nearest O (at first 1.84 to 1.99 Å away) move by up to 0.3 Å outwards. At a charge of −1, its 6 nearest O (at first 1.84 to 1.99 Å away) move by up to 0.2 Å outwards, and two O have formed a bond of 1.43 Å. At a charge of 0, with one unpaired electron and 93% of the atoms' spin on two O, its 6 nearest O (at first 1.84 to 1.99 Å away) move by up to 0.3 Å outwards and 0.4 Å inwards, and two O have formed a bond of 1.34 Å. At a charge of +1, one O atom nearby moves 1.7 Å, into the empty site, and then has 2 O at 1.44 to 1.50 Å.", "At a charge of +1, HSE06 leaves a force of 1.9 eV/Å, net of any in the perfect cell, on an atom, so that state might gain up to some tenths of an eV by relaxing. With self-interaction taken out, the study in r²SCAN traps a hole 2.31 eV from the valence-band top, at a charge of −2. Methods can differ by half an eV or more on such a carrier, even on one structure.", "At a charge of +1 at least one starting structure didn't settle, or rearranged the whole cell, and is left out. At a charge of −1 or above, the vacancy's holes can bond the anions around it in many ways. So further starting structures brought those anions together, or moved one towards the empty site. The most promising new structures, if any, were also relaxed in r²SCAN, and count where it finds them clearly lower. A still lower one isn't ruled out.", "The charge −2 is stable by only 0.08 eV, which is within this method's error, so it may not be stable at all. In such a compound of Nb, HSE06's gap may be too wide as well as too narrow, and the levels' depths err with it.", "The remaining notes are on the crystal's structure and ground state.", "The crystal lies 51 meV per atom above another structure of this formula, one from the Materials Project in space group C2/m too but with its atoms arranged differently."]}, "run_times": {"this_property": ["Our DFT code, r²SCAN single point (12 atoms, 72 k-points): 9 s on 4 vCPUs (AMD EPYC).", "Our DFT code, HSE06 single point with band energies (12 atoms, 36 k-points, bands at 4 k-points): 29 s on 16 vCPUs (AMD EPYC).", "Our DFT code, r²SCAN single point with band energies (12 atoms, 128 k-points, bands at 4 k-points): 12 s on 4 vCPUs (AMD EPYC).", "Our DFT code, r²SCAN DFPT Γ-point phonons, permittivity and Born charges with their ground state (12 atoms, 72 k-points, further k-points of its own for the field's response): 18 s on 16 vCPUs (AMD EPYC).", "pydefect, finite-size charge corrections, 65 runs: 1 to 5 s each on 4 vCPUs, summing to 2.5 min.", "Its runs, timed or not, include those on the perfect crystal, and the semilocal search for the defect's structures."]}}